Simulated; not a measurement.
{"what": "Modifying a surface, as before an etch: added HF, on hydroxylated bixbyite In₂O₃(111), with 3.4 bridging OH per nm²", "coverage": "2 HF molecules in the cell, which is 1.1 per nm², or 2 for each (1×1) cell of the unreconstructed face", "series": "The coverage changes, through 1, 2, 4, 6 and 8 in the cell.", "method": "Plane-wave PAW DFT in our DFT code, with a smooth cutoff centred on 570 eV, a Γ-centred 2×2 mesh, a dipole correction, and Gaussian smearing of 0.02 eV, extrapolated to zero. Slabs and gases were relaxed in r²SCAN+rVV10. RPBE, rev-vdW-DF2 and HSE06 are single points on the r²SCAN+rVV10 structures and lattice, and of those only rev-vdW-DF2 has dispersion. The cell keeps the untreated lattice, so a modified layer can be strained. Energies have no zero-point, thermal or spin–orbit terms, and none is a barrier. Each slab's energy had a search for lower electronic states, spin-polarised ones included (a lighter one in HSE06). Each gas is the lowest of a few shapes, in each functional's own lowest spin, which needn't be the measured ground state.", "starting_surface": "In₄₈H₁₂O₇₈, over 177.7 Å². The slab was cut from the bulk crystal, with 3 trilayers, of which the lowest is held. Water was split on it, at places that were sought with the learned potential PET-MAD and ranked in r²SCAN+rVV10. Its back has the same ending, which is held too.", "search": "Basin hopping with short anneals, on the learned potentials PET-MAD-XS and PET-MAD-S (1.6), which have no spin, tried 4,267 structures, with the added atoms on the surface, in its bonds and beneath it. From the lowest, 200 more were tried on another learned potential. The lowest structures with other added elements were also tried here, first on a learned potential. The surface's own atoms could move, but none was added or lost. A structure didn't count if a molecule had come off (but for a hydride that hydrogen bonds hold), if two like added atoms had bonded, if one lay among the held atoms, or if it stood over 6 Å above the starting top. DFT calculated 20 of them and relaxed 13, with PET-MAD-S choosing the optimiser's steps. The lowest in this cell needn't be the real surface's form, nor one that it can reach.", "known_errors": "This surface's values haven't been checked against measurements. On elemental metals, r²SCAN+rVV10 overbound 14 measured adatoms by a mean 12% of their bonds (0.41 eV), and RPBE erred by 5%. Against nine measured enthalpies of reactions among main-group gases, the bare electronic energies were off by a mean 2% (0.16 eV) in r²SCAN+rVV10, 8% in RPBE, 5% in rev-vdW-DF2 and 2% in HSE06. Against four of tungsten's fluorides, which also lack spin–orbit coupling, r²SCAN+rVV10 overbound by a mean 7% (0.9 eV). Removal energies haven't been checked against measurements, and aren't etch rates. They can jump by several eV between coverages, with how well the hole heals. Of about 1,600 whose remaining atoms another calculation also reached, a fifth were over 10% lower with the rest in its lowest known form. RPBE's removal energies can be far below the others'. In one test each on Si, TiN and HfO₂, relaxing the slabs in RPBE at its own volume raised them by 1, 5 and 19% (up to 0.65 eV), which closed under a fifth of that difference. A second search, twice as hard and from another seed, ended over 0.05 eV a cell above or below the first in 3 of 78 plain overlayers, and in 33 of 76 rebuilt layers. Those 33 differed by a median 3% of the mean reaction energy (0.04 eV), and four by over 10%. On the same structures and one k-point, VASP differed from our DFT code by a mean 0.7% in both 173 reaction energies (0.01 eV) and 100 removal energies (0.03 eV). Lower structures can still have been missed. A rebuilt layer's shift of levels depends on the structure that its search ended in, which all the methods share. In 76 such layers a second search moved it by a mean 22% (0.24 eV) in r²SCAN+rVV10, and by up to 2 eV, with a change of sign. It moved 78 plain overlayers' shifts by a mean 4%, and seven of those by 0.05 to 0.5 eV.", "lowest_structure_in_r²SCAN+rVV10": "Back bonds broken in the cell: 1 (1 of them to the starting surface's bridging OH, NHₓ or F). Added atoms that lie beneath a neighbour, other than H on N, O or a halogen: 0. Still whole: 0 of the 2 HF. A structure with no broken back bond, and no added atom beneath a neighbour, is within 0.01 eV for each added atom, which is too near to rank. Formed, and still on the surface: 1 H₂O (1 bonded to an atom of the surface).", "reaction_energies_eV (negative is downhill)": [{"reaction": "HF(g) → HF(surface, split or whole)", "mean_from_the_starting_surface": {"r²SCAN+rVV10": -1.63, "RPBE": -0.99, "rev-vdW-DF2": -1.36, "HSE06": -1.42}, "methods_on_its_sign": "they agree", "mean_from_1_to_2_in_the_cell": {"r²SCAN+rVV10": -1.64, "RPBE": -1.01, "rev-vdW-DF2": -1.38, "HSE06": -1.46}}], "taking_off_an_atom": {"about": "The energy to take one atom of the surface into the gas, alone or with ligands from within 5 Å. PET-MAD-S ranked up to 12 unlike atoms that have enough within that reach, mostly with only their own and the nearest others, and DFT relaxed what the easiest of those left behind. That had no further search, so each value is an upper bound on its reaction's energy in this cell. A lone atom was taken from a modified site. Bonds and moves are net changes, since a like atom can drop into the hole. Only these products were tried.", "from_this_surface": [{"leaves_as": "H₂O(g)", "its_unpaired_electrons_in_r²SCAN+rVV10": 0, "energy_eV": {"r²SCAN+rVV10": 1.49, "RPBE": 0.83, "rev-vdW-DF2": 1.24, "HSE06": 1.15}, "methods_on_the_sign": "they agree", "bonds_cut": {"In–O": 2, "O–H": 1}, "its_ligands": "It had 1 of its 2 ligands, and took 1 from other atoms.", "atoms_tried": 12, "largest_move_of_the_rest_Å": 0.45}]}, "the_modified_layer": {"about": "All in r²SCAN+rVV10, as means over each group. For the surface's own atoms, two numbers are the values before and after the modification. Bonds are judged by distance. A back bond joins two of the starting surface's atoms, other than H and terminal groups, and counts as broken once it's 25% longer or another atom has gone into it. ICOHP (more negative for a stronger covalent bond, and not a bond energy) and the bond order ICOBI come from our DFT code's own, still provisional projection, and compare only between bonds of the same elements. Bader's charges are left out where their basins are in doubt. Löwdin's depend on the projection, and show only trends.", "added_atoms": [{"atoms": "2 F, bonded to 1 In", "height_over_those_Å": 2.02, "Bader_charge_e": -0.79, "Löwdin_charge_e": -0.57, "F–In": {"length_Å": 2.06, "ICOHP_eV": -4.4, "ICOBI": 0.43}}, {"atoms": "2 H, bonded to 1 O", "height_over_those_Å": 0.46, "Bader_charge_e": 0.62, "Löwdin_charge_e": 0.41, "H–O": {"length_Å": 0.981, "ICOHP_eV": -9.15, "ICOBI": 0.76}}], "lowest_and_highest_added_atom_over_the_starting_top_Å": [-0.86, -0.22], "mean_distance_to_the_nearest_like_added_atom_Å": {"H": 3.73, "F": 3.55}, "the_surface's_atoms": [{"atoms": "2 In, bonded to 1 F of the added atoms", "rise_Å": 0.01, "Bader_charge_e": [1.93, 1.99], "change_of_Löwdin_charge_e": 0.04, "back_bonds_an_atom": {"before": 5.5, "kept": 5.0, "broken": 0.5}, "kept_back_bonds": {"to": "O", "length_Å": [2.178, 2.212], "ICOHP_eV": [-3.59, -3.33], "ICOBI": [0.443, 0.397]}}, {"atoms": "2 O, bonded to 1 H of the added atoms", "rise_Å": 0.31, "Bader_charge_e": [-1.25, -1.26], "change_of_Löwdin_charge_e": 0.09, "back_bonds_an_atom": {"before": 2.5, "kept": 2.0, "broken": 0.5}, "kept_back_bonds": {"to": "In", "length_Å": [2.168, 2.254], "ICOHP_eV": [-3.93, -2.9], "ICOBI": [0.499, 0.334]}}], "broken_back_bonds_in_the_cell": 1}, "levels_eV": {"about": "The edges are the highest filled and lowest empty levels on the mesh, from the vacuum over the top face. The whole slab's are often states of its untreated back, so the upper half's take only levels with a third or more of their weight above about the starting slab's middle, and can jump by 1 eV or more as a level crosses that share. They are a thin slab's, which may be surface states, and aren't the bulk's ionisation energy or electron affinity.", "edges": {"r²SCAN+rVV10": {"before": {"whole_slab": [-5.77, -4.0], "upper_half": [-5.77, -4.0]}, "after": {"whole_slab": [-6.31, -4.56], "upper_half": [-6.31, -4.56]}}, "HSE06": {"before": {"whole_slab": [-6.43, -3.7], "upper_half": [-6.43, -3.7]}, "after": {"whole_slab": [-7.01, -4.28], "upper_half": [-7.01, -4.28]}}}, "rise_of_the_vacuum_level_over_the_held_atoms'_potential": {"r²SCAN+rVV10": 0.63, "RPBE": 0.6, "rev-vdW-DF2": 0.6, "HSE06": 0.65}}, "other_structures": {"others_that_r²SCAN+rVV10_relaxed_to_within_0.01_to_0.2_eV_a_cell": 7, "some_with_other_sites_or_bonds (which needn't be the next lowest)": [{"r²SCAN+rVV10_energy_above_this_one_eV_a_cell": 0.02, "added_atoms": "2 F bonded to 1 In; 2 H bonded to 1 O. Broken bonds of the surface's own: 0."}]}, "structure": {"about": "Relaxed in r²SCAN+rVV10, in Cartesian Å, and without its 89 deepest atoms.", "cell": [[14.324, 0.0, 0.0], [-7.162, 12.405, 0.0], [0.0, 0.0, 30.0]], "added": ["F 2.05 3.28 12.42", "H 1.65 6.08 12.25", "F 0.03 6.19 12.06", "H -1.91 5.06 11.78"], "others": ["H -4.12 8.03 12.65", "H 1.85 11.89 12.63", "H 2.50 4.81 12.46", "H 5.51 11.29 12.34", "H 0.03 2.03 12.30", "O 2.60 5.78 12.26", "H 3.83 1.64 12.00", "O -4.13 8.11 11.70", "O 1.90 11.89 11.67", "O 5.43 11.44 11.39", "O -0.09 1.90 11.35", "O -5.45 11.41 11.25", "O 6.90 8.35 11.05", "O 3.86 1.73 11.04", "O 10.90 2.27 11.01", "O 7.05 2.15 10.90", "O 5.52 5.31 10.89", "O 8.96 5.08 10.86", "O -2.14 4.99 10.84", "O 3.82 8.26 10.77", "O -1.80 11.58 10.76", "In 8.74 9.39 10.53", "In 10.83 0.17 10.46", "In 5.33 3.28 10.45", "In 7.31 6.37 10.44", "In 8.97 2.97 10.44", "In 1.79 2.86 10.42", "In 3.61 6.20 10.34", "In 7.30 0.00 10.33", "In 10.57 6.45 10.30", "In -7.10 12.34 10.27", "In -3.77 12.14 10.12", "In -1.66 2.94 10.08", "In 5.38 9.47 10.08", "In -0.28 6.13 10.02", "In -1.74 9.64 9.95", "In 2.13 9.14 9.93", "O -1.87 7.56 9.82", "O 0.36 10.21 9.78", "O 1.59 7.02 9.70", "O 3.31 4.09 9.69", "O 0.21 4.03 9.56", "O 9.11 0.87 9.48", "O 8.97 7.57 9.45", "O 3.59 10.71 9.44", "O -3.81 10.05 9.42", "O 1.69 1.05 9.30", "O 12.69 0.89 9.29", "O 7.13 10.48 9.24"]}, "run_times": ["r²SCAN+rVV10 relaxation of the starting surface in our DFT code, with other functionals' single points (138 atoms): 1,488 s on 16 vCPUs (Intel Xeon).", "r²SCAN+rVV10 relaxations of a gas in our DFT code, with other functionals' single points, 2 runs (2 to 3 atoms): 800 to 1,851 s each on 8 vCPUs (AMD EPYC).", "relaxations with the treatment undone, on the learned potential PET-MAD-S (1.6): 81 s on 16 vCPUs (AMD EPYC).", "HSE06 single points in our DFT code, from r²SCAN+rVV10's states, 2 runs (138 to 142 atoms): 56 to 85 s each on one H200.", "basin hopping on the learned potentials PET-MAD-XS and PET-MAD-S (1.6), 2 runs (142 atoms): 1,317 to 2,611 s each on 16 vCPUs (AMD EPYC, Intel Xeon).", "random changes to structures, with no calculation: 13 s on 4 vCPUs (AMD EPYC).", "relaxations with a learned potential, and not DFT, 2 runs (142 atoms): 1 to 24 s each on one shared H100.", "r²SCAN+rVV10 relaxations of a coverage's candidates in our DFT code, with other functionals' single points (142 atoms): 6,904 s on 16 vCPUs (Intel Xeon).", "r²SCAN+rVV10 relaxations of the surfaces that products leave behind, in our DFT code, with other functionals' single points (139 atoms): 1,712 s on 16 vCPUs (Intel Xeon)."]}